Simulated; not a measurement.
{"formula": "Y2CuGe2O8", "space_group": "Cm", "property": "band gap", "method": {"name": "HSE06, without phonons or spin–orbit coupling", "program": "dft", "known_error": "In our tests on nine magnetic oxides of copper, HSE06's gap was always wider than the measured one, by 1.4 eV on average."}, "notes": ["Whether the gap is direct is judged in the zone of the magnetic cell, which is twice as large as the crystal's primitive cell and folds its bands.", "Excitations within a partly filled d shell can absorb light far below this gap.", "The remaining notes are on the crystal's structure and ground state.", "r²SCAN can choose the wrong magnetic order, or give one to a crystal that really has none."], "structure": {"cell": {"a": 9.492, "b": 14.992, "c": 5.098, "beta": 121.46}, "sites": [["Y", "4b", 0, 0.1195, 0], ["Y", "4b", 0.002, 0.3798, 0.4851], ["Cu", "4b", 0.2073, 0.2929, 0.1825], ["Ge", "2a", 0.2443, 0, 0.7827], ["Ge", "2a", 0.7389, 0, 0.1855], ["Ge", "4b", 0.2571, 0.2108, 0.7285], ["O", "2a", 0.0705, 0, 0.8203], ["O", "2a", 0.4139, 0, 0.1601], ["O", "2a", 0.5747, 0, 0.7974], ["O", "2a", 0.9156, 0, 0.1536], ["O", "4b", 0.0846, 0.2412, 0.3608], ["O", "4b", 0.2318, 0.406, 0.3882], ["O", "4b", 0.2433, 0.0925, 0.5622], ["O", "4b", 0.2478, 0.1699, 0.0504], ["O", "4b", 0.2541, 0.3282, 0.8822], ["O", "4b", 0.4408, 0.234, 0.7353]], "relaxed_in": "r²SCAN", "starting_structure": "a guess, made by putting other elements into another crystal's structure, and relaxing or resizing it with learned potentials"}, "values": {"band_gap_eV": 4.03, "gap_type": "direct", "least_direct_gap_eV": 4.03, "sizes_of_the_largest_moments_within_atomic_spheres_μB": {"Cu": 0.73}}, "ground_state": {"method": "r²SCAN", "program": "dft", "energy_above_hull_meV_per_atom": 9, "band_gap_eV": 1.7, "magnetic_order": "antiferromagnetic"}, "run_times": {"this_property": ["HSE06 single point with band energies (52 atoms, 18 k-points, bands at 5 k-points, spin-polarised): 3.9 min on 32 vCPUs (AMD EPYC)."]}}